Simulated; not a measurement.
{"material": "W(110) on Ga-ended Ti₂GaC(0001) (211 MAX structure)", "family": "metal films on conducting carbides and nitrides", "design": {"metal": "W(110)", "substrate": "Ti2GaC(0001):Ga"}, "interface": "W(110) on Ga-ended Ti₂GaC(0001) (211 MAX structure)", "metal_structure": "bcc", "model": "A clean film on a clean face, at 0 K. It is strained to a common cell with at least six of its atoms to a layer, and never to a smaller one or a multiple of that, even where the two lattices match, so it usually meets the face at many different sites. The work of adhesion is the work to part them, or twice the metal's surface energy if that is less. The contact angle follows from it by the Young–Dupré equation.", "method": "r²SCAN+rVV10 with PAW at 450 eV, in the DFT code. The learned potential PET-MAD searched for the face's reconstruction and the film's placing, and DFT relaxed the lowest that it found, with the ceramic's lower half held and the film's outer layers rigid. There is no dipole correction. Each material's crystal and surface energy, and an insulator's band edges, were calculated once beforehand, and aren't among this design's timed runs.", "check_against_measurements": {"summary": "The work of adhesion was compared with published wetting, mostly read at second hand (Samsonov 1980, Xiao 1996, Nicholas 1998, Frage 2002, and others). Nearly all is of liquid drops, whose works were divided by 0.78, the median ratio of the liquids' measured tensions to the calculated surface energies. Only six pairs on these crystals were scored, too few for a verdict. Changes between Ag, Cu, Co and Ni on TiN were 0.89 J/m² off, against 1.68 for predicting none. The one change of substrate was 2.7 J/m² off, against a single doubtful angle for Co on ZrN, so the least change is supported only for a change of metal. On TiN and TiC, Ag, Cu, Co and Sn came out 0.5 to 1.2 J/m² too high. Pairs that reacted in the laboratory or were disputed were left out, though some are allowed here, such as Co on TiC. The angle was not scored, and the height is unchecked. Those six are all on the rock salt structure. Two that were found later, Cu on Mo₂C and Ag on Ti₂SnC, were missed by 0.1 and 0.2 J/m². The second was calculated to wet fully, so its value is just twice silver's surface energy. The other structures are unchecked, as are films of Sb, Bi and compounds.", "properties": {"work of adhesion": {"bar": "missed, with an error in a change of 1.30 J/m² where at most 0.45 was allowed, on 4 independent changes where 8 were needed", "least_change_taken_as_resolved": "1.5 J/m²"}}}, "warnings": ["This face's ending names its highest atoms, or an ionic crystal's highest cation, which needn't make up its whole outer plane."], "work_of_adhesion_J_per_m2": 4.72, "work_to_part_J_per_m2": 4.72, "work_to_part_before_sides_relax_J_per_m2": 4.85, "work_to_part_by_PET_MAD_J_per_m2": 4.06, "given_back_as_sides_relax_J_per_m2": {"film": 0.05, "ceramic": 0.07}, "contact_angle_degrees": 78, "metal_surface_energy_J_per_m2": 3.91, "ceramic_surface_energy_mean_of_both_faces_J_per_m2": 2.48, "first_layer_above_highest_ceramic_atom_angstrom": 2.12, "first_layer_to_nearest_ceramic_atom": {"W–Ti": {"least_angstrom": 4.33, "mean_angstrom": 4.43, "film_atoms": 9, "film_atoms_near_the_least": 9, "near_means_within_angstrom": 0.35}, "W–C": {"least_angstrom": 5.51, "mean_angstrom": 5.61, "film_atoms": 9, "film_atoms_near_the_least": 9, "near_means_within_angstrom": 0.35}, "W–Ga": {"least_angstrom": 2.61, "mean_angstrom": 2.66, "film_atoms": 9, "film_atoms_near_the_least": 9, "near_means_within_angstrom": 0.35}}, "in_the_top_angstrom_of_a_cell_of_the_bare_face": "1 Ga", "area_angstrom2": 64.9, "film_principal_strains": [0.0305, -0.0093], "angle_as_laid_between_film_shortest_in_plane_bond_and_face_shortest_repeat_degrees": 0.0, "k_mesh": [5, 2, 1], "crystals": ["Ti₂GaC is indexed in P63/mmc, with a = 3.061 Å, c = 13.313 Å, as DFT relaxed it. It started from the Materials Project's entry mp-12537, which PET-MAD relaxed first."], "structure_relaxed_by_PET_MAD": {"cell_angstrom": [[0.0, 5.302, 0.0], [-12.245, 0.0, 0.0], [0.0, 0.0, 30.995]], "elements": ["Ti", "Ti", "Ti", "Ti", "Ti", "Ti", "Ti", "Ti", "C", "C", "C", "C", "C", "C", "C", "C", "Ti", "Ti", "Ti", "Ti", "Ti", "Ti", "Ti", "Ti", "Ga", "Ga", "Ga", "Ga", "Ga", "Ga", "Ga", "Ga", "Ti", "Ti", "Ti", "Ti", "Ti", "Ti", "Ti", "Ti", "C", "C", "C", "C", "C", "C", "C", "C", "Ti", "Ti", "Ti", "Ti", "Ti", "Ti", "Ti", "Ti", "Ga", "Ga", "Ga", "Ga", "Ga", "Ga", "Ga", "Ga", "W", "W", "W", "W", "W", "W", "W", "W", "W", "W", "W", "W", "W", "W", "W", "W", "W", "W", "W", "W", "W", "W", "W", "W", "W", "W", "W", "W", "W", "W", "W", "W", "W", "W", "W", "W"], "positions_angstrom": [[-7.654, 0.883, 5.5], [-9.184, 3.534, 5.5], [-4.592, 0.883, 5.5], [-6.123, 3.534, 5.5], [-1.531, 0.883, 5.5], [-3.062, 3.534, 5.5], [-10.715, 0.883, 5.5], [-0.001, 3.534, 5.5], [-9.185, 5.302, 6.615], [-10.715, 2.651, 6.615], [-6.124, 5.302, 6.615], [-7.654, 2.651, 6.615], [-3.062, 5.302, 6.615], [-4.593, 2.651, 6.615], [-0.001, 5.302, 6.615], [-1.532, 2.651, 6.615], [-9.185, 1.767, 7.781], [-10.715, 4.418, 7.781], [-6.124, 1.767, 7.781], [-7.654, 4.418, 7.781], [-3.062, 1.767, 7.781], [-4.593, 4.418, 7.781], [-0.001, 1.767, 7.781], [-1.532, 4.418, 7.781], [-7.653, 0.884, 9.956], [-9.184, 3.535, 9.956], [-4.592, 0.884, 9.956], [-6.122, 3.535, 9.956], [-1.531, 0.884, 9.956], [-3.061, 3.535, 9.956], [-10.714, 0.884, 9.956], [0.0, 3.535, 9.956], [-9.169, 1.779, 12.13], [-10.711, 4.441, 12.119], [-6.114, 1.749, 12.166], [-7.639, 4.416, 12.152], [-3.066, 1.756, 12.155], [-4.593, 4.398, 12.166], [-0.008, 1.784, 12.123], [-1.538, 4.42, 12.139], [-9.178, 5.322, 13.272], [-10.716, 2.678, 13.245], [-6.123, 5.278, 13.323], [-7.647, 2.64, 13.298], [-3.057, 5.285, 13.305], [-4.588, 2.623, 13.322], [-0.002, 5.32, 13.262], [-1.526, 2.654, 13.287], [-7.662, 0.879, 14.453], [-9.191, 3.562, 14.398], [-4.578, 0.844, 14.46], [-6.123, 3.504, 14.463], [-1.517, 0.889, 14.43], [-3.044, 3.513, 14.45], [-10.719, 0.934, 14.387], [-12.228, 3.567, 14.413], [-9.478, 1.977, 16.596], [-10.78, 4.673, 16.598], [-6.106, 1.316, 16.725], [-7.763, 4.039, 16.647], [-3.001, 1.67, 16.684], [-4.538, 4.152, 16.718], [-0.017, 1.884, 16.617], [-1.445, 4.438, 16.638], [-13.498, 6.129, 18.804], [-12.122, 3.716, 18.799], [-10.746, 6.61, 18.826], [-16.196, 5.588, 18.852], [-14.85, 3.227, 18.824], [-18.878, 4.923, 18.853], [-17.525, 7.915, 18.874], [-21.615, 4.256, 18.839], [-20.228, 7.248, 18.821], [-12.78, 7.573, 21.027], [-11.426, 5.201, 21.034], [-10.06, 2.84, 21.029], [-15.489, 7.004, 21.053], [-14.134, 4.64, 21.036], [-18.218, 6.403, 21.062], [-16.852, 4.056, 21.062], [-20.939, 5.79, 21.032], [-19.579, 3.442, 21.046], [-13.459, 6.099, 23.26], [-12.098, 3.743, 23.26], [-10.738, 6.688, 23.26], [-16.18, 5.51, 23.26], [-14.819, 3.153, 23.26], [-18.901, 4.921, 23.26], [-17.54, 7.866, 23.26], [-21.622, 4.332, 23.26], [-20.261, 7.277, 23.26], [-12.778, 7.572, 25.495], [-11.418, 5.215, 25.495], [-10.057, 2.859, 25.495], [-15.499, 6.983, 25.495], [-14.139, 4.626, 25.495], [-18.22, 6.394, 25.495], [-16.86, 4.037, 25.495], [-20.942, 5.804, 25.495], [-19.581, 3.448, 25.495]]}, "structure_relaxed_by_DFT": {"cell_angstrom": [[0.0, 5.302, 0.0], [-12.245, 0.0, 0.0], [0.0, 0.0, 30.995]], "elements": ["Ti", "Ti", "Ti", "Ti", "Ti", "Ti", "Ti", "Ti", "C", "C", "C", "C", "C", "C", "C", "C", "Ti", "Ti", "Ti", "Ti", "Ti", "Ti", "Ti", "Ti", "Ga", "Ga", "Ga", "Ga", "Ga", "Ga", "Ga", "Ga", "Ti", "Ti", "Ti", "Ti", "Ti", "Ti", "Ti", "Ti", "C", "C", "C", "C", "C", "C", "C", "C", "Ti", "Ti", "Ti", "Ti", "Ti", "Ti", "Ti", "Ti", "Ga", "Ga", "Ga", "Ga", "Ga", "Ga", "Ga", "Ga", "W", "W", "W", "W", "W", "W", "W", "W", "W", "W", "W", "W", "W", "W", "W", "W", "W", "W", "W", "W", "W", "W", "W", "W", "W", "W", "W", "W", "W", "W", "W", "W", "W", "W", "W", "W"], "positions_angstrom": [[-7.654, 0.883, 5.5], [-9.184, 3.534, 5.5], [-4.592, 0.883, 5.5], [-6.123, 3.534, 5.5], [-1.531, 0.883, 5.5], [-3.062, 3.534, 5.5], [-10.715, 0.883, 5.5], [-0.001, 3.534, 5.5], [-9.185, 5.302, 6.615], [-10.715, 2.651, 6.615], [-6.124, 5.302, 6.615], [-7.654, 2.651, 6.615], [-3.062, 5.302, 6.615], [-4.593, 2.651, 6.615], [-0.001, 5.302, 6.615], [-1.532, 2.651, 6.615], [-9.185, 1.767, 7.781], [-10.715, 4.418, 7.781], [-6.124, 1.767, 7.781], [-7.654, 4.418, 7.781], [-3.062, 1.767, 7.781], [-4.593, 4.418, 7.781], [-0.001, 1.767, 7.781], [-1.532, 4.418, 7.781], [-7.653, 0.884, 9.956], [-9.184, 3.535, 9.956], [-4.592, 0.884, 9.956], [-6.122, 3.535, 9.956], [-1.531, 0.884, 9.956], [-3.061, 3.535, 9.956], [-10.714, 0.884, 9.956], [0.0, 3.535, 9.956], [-9.173, 1.769, 12.135], [-10.716, 4.432, 12.123], [-6.116, 1.738, 12.17], [-7.64, 4.405, 12.155], [-3.067, 1.752, 12.16], [-4.593, 4.391, 12.17], [-0.01, 1.777, 12.128], [-1.54, 4.416, 12.145], [-9.182, 5.313, 13.263], [-10.718, 2.671, 13.241], [-6.122, 5.268, 13.321], [-7.648, 2.632, 13.294], [-3.057, 5.282, 13.306], [-4.587, 2.616, 13.32], [-0.002, 5.316, 13.259], [-1.527, 2.651, 13.285], [-7.663, 0.866, 14.455], [-9.197, 3.555, 14.393], [-4.577, 0.836, 14.469], [-6.115, 3.488, 14.468], [-1.516, 0.886, 14.437], [-3.044, 3.509, 14.457], [-10.72, 0.918, 14.39], [-12.232, 3.56, 14.414], [-9.423, 1.926, 16.552], [-10.805, 4.633, 16.563], [-6.16, 1.404, 16.658], [-7.802, 4.176, 16.6], [-3.025, 1.676, 16.635], [-4.568, 4.183, 16.655], [-0.037, 1.922, 16.591], [-1.498, 4.452, 16.606], [-13.492, 6.125, 18.761], [-12.121, 3.726, 18.754], [-10.754, 6.629, 18.773], [-16.192, 5.597, 18.792], [-14.842, 3.22, 18.774], [-18.891, 4.964, 18.802], [-17.535, 7.943, 18.805], [-21.631, 4.276, 18.793], [-20.248, 7.27, 18.79], [-12.786, 7.586, 20.972], [-11.43, 5.22, 20.977], [-10.064, 2.863, 20.978], [-15.502, 7.014, 20.99], [-14.146, 4.651, 20.979], [-18.21, 6.415, 20.999], [-16.856, 4.066, 20.997], [-20.939, 5.813, 20.978], [-19.573, 3.46, 20.989], [-13.458, 6.111, 23.203], [-12.098, 3.755, 23.203], [-10.737, 6.7, 23.203], [-16.179, 5.522, 23.203], [-14.819, 3.166, 23.203], [-18.9, 4.933, 23.203], [-17.54, 7.879, 23.203], [-21.621, 4.344, 23.203], [-20.261, 7.29, 23.203], [-12.778, 7.584, 25.439], [-11.417, 5.228, 25.439], [-10.057, 2.871, 25.439], [-15.499, 6.995, 25.439], [-14.138, 4.639, 25.439], [-18.22, 6.406, 25.439], [-16.86, 4.05, 25.439], [-20.941, 5.817, 25.439], [-19.58, 3.46, 25.439]]}, "run_times": ["search of a film's placings with PET-MAD (100 atoms): 73 s on 16 vCPUs (AMD EPYC).", "r²SCAN+rVV10 relaxation of a slab, 5 runs (36 to 100 atoms): 23 to 304 s each on 16 vCPUs (AMD EPYC)."]}